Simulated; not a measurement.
{"formula": "MgCrSi2O6", "space_group": "Pbca", "property": "Bader charges", "method": {"name": "r²SCAN+U (U = 1 eV on Cr), with Bader's analysis of the density", "program": "our DFT code", "known_error": "In our tests on over 100 crystals, our DFT code's and VASP's mean charges of an element differed by 0.01 e in the median, and by about 0.3 e at most, in perchlorates, where our DFT code's match a calculation with all the electrons."}, "notes": ["Sites are numbered by element in the order of the structure's list, and are given only where an element's atoms differ by 0.05 e or more.", "A Bader charge is not an oxidation state: in a salt it's usually smaller, and in an alloy it also counts how the atoms share the space.", "Our own script averages the atoms' charges, and gives any maximum of the density on a bond between two like atoms of a non-metal or metalloid to those atoms.", "The remaining notes are on the crystal's structure and ground state.", "In our tests on oxides, the gap in r²SCAN with a U missed measured ones by 0.5 eV on average, and was about as often too wide as too narrow.", "r²SCAN+U can choose the wrong magnetic order, or give one to a crystal that really has none."], "caution": "The crystal's structure or ground state is in some doubt; see the notes after the results.", "values": {"mean_charges_e": {"Mg": 1.77, "Cr": 1.5, "Si": 3.33, "O": -1.65}, "charges_of_unlike_sites_e": {"O1": -1.67, "O2": -1.61, "O3": -1.7, "O4": -1.68, "O5": -1.62, "O6": -1.64}, "mean_basin_volumes_Å3": {"Mg": 4.6, "Cr": 11.1, "Si": 2.8, "O": 14.5}}, "structure": {"cell": {"a": 5.284, "b": 18.357, "c": 8.949}, "sites": [["Mg", "8c", 0.1086, 0.1256, 0.1538], ["Cr", "8c", 0.1181, 0.1241, 0.5177], ["Si", "8c", 0.0766, 0.7263, 0.6638], ["Si", "8c", 0.2291, 0.0228, 0.8391], ["O", "8c", 0.0712, 0.6866, 0.172], ["O", "8c", 0.0691, 0.6882, 0.5028], ["O", "8c", 0.0513, 0.549, 0.7197], ["O", "8c", 0.1469, 0.1937, 0.7252], ["O", "8c", 0.2073, 0.5647, 0.9922], ["O", "8c", 0.2259, 0.5658, 0.3412]], "relaxed_in": "r²SCAN+U (U = 1 eV on Cr)", "starting_structure": "a calculated one from the Materials Project"}, "ground_state": {"method": "r²SCAN+U", "program": "our DFT code", "energy_above_hull_meV_per_atom": 38, "magnetic_order": "antiferromagnetic"}, "notes_on_the_results": {"notes": ["The remaining notes are on the crystal's structure and ground state.", "The lowest calculated mixture of competing phases rests on the fitted energy of Cr, with which that metal's compounds are usually off by 0.1 eV for each of its atoms, and seldom by over 0.3. Alloys and other metal-rich compounds of Cr are left out in r²SCAN+U, and one of them might lower the mixture."]}, "run_times": {"this_property": ["Our DFT code, r²SCAN+U single point with Bader charges (80 atoms, 48 k-points, spin-polarised): 6.5 min on 16 vCPUs (Intel Xeon)."]}}